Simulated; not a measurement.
{"formula": "RhPt3", "space_group": "Cmmm", "property": "optical response and colour of a metal", "method": {"name": "r²SCAN", "program": "dft", "known_error": "In our tests on 21 metals, its reflectance near 633 nm missed the measured one by 4 percentage points in the median, but by 19 to 28 in copper, TiN and AuAl₂, and in an earlier test by 38 in VN."}, "notes": ["The spectrum is that of independent particles, without local fields or spin–orbit coupling. The free electrons' damping isn't calculated, but taken as 0.1 eV. The transitions between bands are smeared by 0.1 eV, and their lifetimes, which would smooth peaks and dips, are left out.", "A reflectance is a flat surface's at normal incidence, and the colour is that of its mirror reflection in daylight. They and ε are means over polarisations. The film is free-standing and has that mean ε, and the sunlight is AM1.5G. The sphere is far smaller than the wavelength, and a value for a range is a mean over photon energy.", "These are the figures of the magnetic order that is given, and can change much with that order. The plasma energy and colour can be far off if the moments are false.", "The lowest plasmon is taken as the first energy at which ε₁ rises through zero with an ε₂ under 2, or under 5 if that zero is sharp.", "The remaining notes are on the crystal's structure and ground state.", "The magnetic orders were compared without spin–orbit coupling, which is strong on Rh, and can change which is lowest."], "caution": "The crystal's structure or ground state is in some doubt; see the notes after the results.", "structure": {"cell": {"a": 5.533, "b": 7.835, "c": 2.764}, "sites": [["Rh", "2a", 0, 0, 0], ["Pt", "2b", 0.5, 0, 0], ["Pt", "4f", 0.25, 0.25, 0.5]], "relaxed_in": "r²SCAN", "starting_structure": "a calculated one from the Alexandria database"}, "values": {"unscreened_plasma_energy_of_free_electrons_eV": 7.68, "polarisation_of_plasmon_and_onset": "none, as they are those of the mean ε", "lowest_plasmon_eV": null, "interband_onset_eV": null, "reflectance_percent": {"450 nm": 73, "550 nm": 76, "633 nm": 78, "650 nm": 79}, "permittivity_at_633_nm": {"ε1": -25, "ε2": 24}, "interband_ε2": {"0.5 eV": 135, "0.75 eV": 76, "1 eV": 54, "1.25 eV": 43, "1.5 eV": 36, "2 eV": 23, "3 eV": 12, "5 eV": 4.3}, "plasmonic_quality_−ε1/ε2_at_633_nm": 1.0, "colour_CIELAB": {"L*": 90, "a*": 0, "b*": 2, "C*": 2}, "sunlight_absorbed_by_an_opaque_piece_percent": 19, "daylight_through_a_10_nm_film_percent": 15, "width_of_hyperbolic_range_eV": 0.0, "absorption_of_a_small_sphere_in_water_um2_per_um3": {"400 to 700 nm": 9.5, "700 to 1350 nm": 1.8}, "mean_interband_ε2_from_800_to_2500_nm": 62}, "ground_state": {"method": "r²SCAN", "program": "dft", "energy_above_hull_meV_per_atom": 18, "magnetic_order": "ferromagnetic"}, "notes_on_the_results": {"notes": ["The free electrons' plasma energy is 7.68 eV (7.7 along a, 7.6 along b and 7.7 along c). The mean ε₁ first rises through zero at 6.70 eV, but with an ε₂ of 3.3 that is too damped to count as a plasmon. With such a loss a zero counts only if its width is under a fifth of its energy, and this one's width is 4.66 eV. The mean ε has no plasmon up to 24 eV.", "The mean ε₂ of the transitions between bands is already over 1 at 0.3 eV, the lowest energy that is looked at, so no onset is given.", "The absorption of a small sphere of it in water has no strong, clear peak between 0.5 and 5 eV, but rises to 123 μm² per μm³ by 5 eV. The sphere's plasmon needs ε₁ near −3.5 and a small ε₂.", "From 6.63 eV to 6.75 eV, ε₁ is negative for one polarisation and positive for another. But to count as hyperbolic it has to be larger in size than ε₂ in both, and no such range is 0.05 eV wide. Within that stretch it comes nearest at 6.68 eV, where ε is −0.09 + 3.4i along a, −0.09 + 3.3i along b and 0.11 + 3.3i along c.", "The remaining notes are on the crystal's structure and ground state.", "The crystal lies 18 meV per atom above another structure of this formula, one from the Materials Project in space group I4/mmm.", "DFT often gives a metal weak moments that the real one lacks, so this one's may not be real.", "Spin–orbit coupling takes the ground state's largest spin moment from 0.79 to 0.42 μB."]}, "run_times": {"this_property": ["r²SCAN single point with independent-particle optics (4 atoms, 3,456 k-points, 78 bands, k·p interpolation between the k-points, spin-polarised): 57 s on 16 vCPUs (AMD EPYC)."]}}